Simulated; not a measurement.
{"title": "A matched pair for the selective deposition of Mo: MoO₂Cl₂, with SiPh(OMe)₃ as the inhibitor, on Mo(110) and on SiO₂", "precursor": "MoO₂Cl₂ [dichlorodioxomolybdenum]", "inhibitor": "SiPh(OMe)₃ [trimethoxy(phenyl)silane]", "co-reactant": "H₂ [hydrogen]", "series": ["Selective deposition: MoO₂Cl₂ [dichlorodioxomolybdenum], after each inhibitor, on two surfaces. The first is bare Mo(110), and the second is amorphous SiO₂ with 4.1 OH per nm²"], "method": "Plane-wave PAW DFT, on periodic slabs. Learned potentials quenched any glass and proposed the poses and paths, and r²SCAN+rVV10 refined the lowest, so it gives the structures, bond lengths and charges. The other functionals' energies are single points on those structures, with hybrids only where the slab has a gap. A lower pose or path may exist, and only a few sorts of first reaction were searched. On a layer those were up to three sorts at what is left of the surface, and one attack on the inhibitor.", "known_errors": "Such calculations failed our test of whether they predict a measured selectivity. A kinetic rule, which we fixed beforehand, turned their energies into a call of growth on one surface, on the other, or with no selectivity. It was right for 22 of 50 published cases (44%), where always saying “no selectivity” is right for 25. Of the 25 selective cases it got 6 and had 3 backwards, and it called 9 of the other 25 selective. Where all the functionals agreed it was right for 19 of 38. On 24 further cases it got 11, as does that same guess. This tests the slabs, the energies and that rule together, and says nothing of any one energy's accuracy. The simpler comparisons of rates that are given here weren't tested themselves, and neither they nor the methods' agreement should be read as a forecast of whether or where a film grows. Each surface is one small, ideal patch, which is taken to stay as it is. A rate is that of the most reactive site that was found, however scarce, so a face with few such sites can seem as reactive as one with many. Steps, grain boundaries, dirt, later reactions, the precursor's decomposition in the gas and the growth of nuclei are left out, so a ratio of first steps' rates isn't a film's selectivity. This method's transition states missed our check against measurements: r²SCAN+rVV10 put 18 of 19, mostly of small molecules on silicon and metals, lower against the gas than experiments do, and was off by 0.38 eV on average (76% of their mean size, or 3.7 decades in a rate at 250 °C), and rev-vdW-DF2 by 0.30 eV (59%). A second check judged r²SCAN+rVV10's mean errors by pass marks that we fixed beforehand. Its measurements are mostly of small molecules, and its desorptions mostly of weakly bound ones, near 200 K. The 55 free-energy barriers to desorption from metals were 22% off, mostly too high, which passes, but is no better than guessing one value for all (rev-vdW-DF2 was 30% off, mostly too low, and misses). Without Au and Ag r²SCAN+rVV10's error is 32%, which would miss. The 31 on bare oxides and graphite were 18% off, which passes (rev-vdW-DF2 was 29% off, and misses). The 20 prefactors of desorption were 1.5 decades off, mostly too high, which only just passes, but is no better than guessing one value for all. The 16 free-energy barriers to a first reaction on metals were 26% off, mostly too low, which misses (rev-vdW-DF2 was 26% off, mostly too low, and misses). The 14 free-energy barriers to a layer's decomposition on metals were 51% off, mostly too high, which misses, and is no better than guessing one value for all (rev-vdW-DF2 was 50% off, and misses). The worst was four times too high, in a perfect layer that left its fragments no free site, and 3 more layers gave no value. The 10 chances that a precursor reacts at a collision were 4.2 decades off, too high in 8, which misses, and is no better than guessing one value for all (rev-vdW-DF2 was 4.0 decades off, too high in 8, and misses). About half of those references are our estimates from the dose that saturates a face, whereas the calculation is for its best site. The 12 chances that H₂ or CH₄ reacts at a collision with a metal were 1.6 decades off, too high in 12, which passes (rev-vdW-DF2 was 1.0 decades off, too high in 10, and passes). The 43 full layers' densities were 27% off, which misses. On metals the outcome was right for 42 of 43 molecules that react on heating, and 18 of 27 that leave whole, which misses. Another 5 of its slowest cases hadn't ended. No rate was checked for a precursor of Mo, Ru or Hf, on a native oxide, or for any precursor on a layer. The SiO₂ slab isn't in its lowest form. The values here count from the slab as it was prepared, unless they say otherwise.", "definitions": "Energies are electronic ones, in eV, with no zero-point term. A binding energy, a top and a reaction energy count from the surface and the molecule apart, and are negative where they lie lower. A reaction's top is its highest saddle, or what stands in for one, and its products may lie higher still. Its barrier is that top above the whole molecule's bound state, as it's given. No barrier was searched between that state and the gas or a path's start, so the desorption barrier is taken as the binding's size. A reaction's values are those of the site where its path was followed, and its product may lie lower at another. A table of the fastest reaction's rates takes each method's own fastest at each temperature. But on a layer each reaction's way in from the gas was followed too, and gives the top where it's the harder step. A layer's loss counts from the intact layer, with any co-reactant apart. It's that of one of the better-held molecules, so a weaker one may go sooner, and the last ones later. A method that has no value for it is given r²SCAN+rVV10's in the fates. Those and the uptakes are a freshly dosed layer's, before any co-reactant. A star marks what is bound to the surface, and ·H a molecule or ligand that has taken up a hydrogen.", "rates": {"about": "Rates are by transition-state theory, from each named method's energies on r²SCAN+rVV10's structures, with a value for each temperature. The spread is the range of the methods' logarithms. rev-vdW-DF2 and optB88-vdW are close kin, so their agreement shows little. Gases are ideal, with their translation, rigid rotation, symmetry number and spin. Calculated vibrations are r²SCAN+rVV10's harmonic ones, of the whole molecule and of the surface's light atoms that it engages. A small imaginary one counts as real, and any under 50 cm⁻¹ is raised to that. Vibrations from the clean face are r²SCAN+rVV10's harmonic ones for the same sort of state without the inhibitor, so they leave out any entropy that crowding takes. Estimated vibrations come from a rule of ours, which turns a gas's rigid motions into soft vibrations and is fitted to calculated ones, so their prefactors are only typical ones. On 919 calculated states, most of them outside that fit, it misses the free energy's thermal part by 12% on average (about 13-fold in a rate at 280 °C), and by far more with bulky ligands, so it's shifted to match a like calculated state where there is one. Every site is taken to cover 0.2 nm², to match the calculated one, to ignore its neighbours and to trap each molecule that strikes it while it's empty. Desorption follows from that by detailed balance. “At once” marks a constant over kT/h, about 10¹³ s⁻¹, where this theory fails and no spread is given. A reaction's rate is how fast an unreacted site is converted for good, if that were its only reaction. A product can fall back until its by-product leaves, or until a further step uses it up, which is assumed to take a second. Only the time that a site spends unreacted is counted, so a rate can exceed that step's. A reaction with no barrier, whose product lies below the bound molecule, is taken straight from the gas, with no wait as that molecule, so its rate is an upper limit. A layer's group that leaves as a molecule counts as lost only once it's in the gas. An H atom that splits off an arriving molecule on a metal is assumed not to return. The rate includes the wait for a molecule, so it can't exceed the collisions, and methods that all reach that limit may still differ on the barrier. Tunnelling, other conformers and a weakly bound molecule's free gliding are left out, so the spread isn't the whole error. These are single steps on an ideal face, and not rates of growth.", "celsius": [250, 400, 550], "pressures_Pa": {"precursor": 10, "inhibitor": 100, "co-reactant": 100}}, "surfaces": {"Mo(110)": {"is": "bare Mo(110)", "work_function_eV": {"r²SCAN+rVV10": 4.74}}, "SiO₂": {"is": "amorphous SiO₂ with 4.1 OH per nm²", "note": "This is one patch of 1.5 nm² of one glass, whose sites differ from each other and from other patches'. It has strained small rings, and hollows about 5 Å deep.", "slab's_band_edges_from_the_vacuum_eV": {"r²SCAN+rVV10": {"highest_filled": -8.15, "lowest_empty": -1.93}, "HSE06-D3(BJ)": {"highest_filled": -9.09, "lowest_empty": -1.75}}}}, "precursor_on_the_clean_surfaces": {"Mo(110)": {"cell": "1.12 nm², 64 atoms before the gas, 3×3 k-points and 540 eV", "doubts": ["Some of these results are doubtful; see the notes after them."], "whole_molecule": {"held_by": "4 bonds between its Mo and the face's Mo, 4 bonds between its O and the face's Mo and 5 bonds between its Cl and the face's Mo", "shortest_distances_Å": {"its Mo to the face's Mo": 2.39, "its O to the face's Mo": 1.91, "its Cl to the face's Mo": 2.51}, "its_most_stretched_bond": "Mo–Cl, by 27%", "bader_charge_of_the_bound_molecule_e": -2.42, "binding_energy_eV": {"r²SCAN+rVV10": -5.06, "rev-vdW-DF2": -4.54, "optB88-vdW": -4.52, "spread": "0.54 eV (11%)"}, "vibrations": "calculated", "desorption": {"log10_prefactor_per_second_at_400_C": 17.6, "log10_rate_constant_per_second": {"r²SCAN+rVV10": [-30.1, -19.5, -12.7], "rev-vdW-DF2": [-25.1, -15.5, -9.5], "optB88-vdW": [-24.9, -15.4, -9.4], "spread": [5.2, 4.1, 3.3]}}}, "fastest_reaction_by_r²SCAN+rVV10_at_400_C": {"equation": "MoO₂Cl₂ → MoO₂Cl* + Cl*", "doubts": ["Some of these results are doubtful; see the notes after them."], "sort": "scission of its Mo–Cl bond", "bader_charge_of_the_gas's_atoms_at_its_end_e": -2.71, "reaction_energy_eV": {"r²SCAN+rVV10": -5.98, "rev-vdW-DF2": -5.35, "optB88-vdW": -5.3, "spread": "0.68 eV (11%)"}, "vibrations": "calculated", "notes_on_the_results": {"doubts": ["No barrier was found on the path to its product, so its rate is an upper limit.", "Its reaction energy is that of a lower form of the product, to which no way was calculated."]}}, "log10_rate_of_the_fastest_reaction_per_site_per_second": {"r²SCAN+rVV10": [4.2, 4.2, 4.1], "rev-vdW-DF2": [4.2, 4.2, 4.1], "optB88-vdW": [4.2, 4.2, 4.1], "spread": [0.0, 0.0, 0.0]}, "other_reactions": [{"equation": "MoO₂Cl₂ → MoOCl* + O* + Cl*, in which further bonds part too", "doubts": ["Some of these results are doubtful; see the notes after them."], "r²SCAN+rVV10": {"top_eV": -5.16, "reaction_energy_eV": -6.15}, "notes_on_the_results": {"doubts": ["Another proposed path, which might be lower, came to nothing in DFT.", "One of its bonds parts where no saddle was located, so its saddle is that of another stage.", "Bonds other than its own changed too, and the energies include that."]}}], "notes_on_the_results": {"doubts": ["The bound molecule has a bond far longer than in the gas (Mo–Cl, by 27%), so it's only loosely called whole.", "The single point of the bound molecule has a force of 0.18 eV/Å, where the run that made its structure had 0.02. That run had no spin, and the single point has moments."]}}, "SiO₂": "It isn't given here."}, "inhibitor_on_the_clean_surfaces": {"Mo(110)": {"cell": "1.12 nm², 64 atoms before the gas, 3×3 k-points and 540 eV", "doubts": ["Some of these results are doubtful; see the notes after them."], "whole_molecule": {"held_by": "10 bonds between its C and the face's Mo, 2 bonds between its O and the face's Mo and 1 bond between its Si and the face's Mo", "shortest_distances_Å": {"its C to the face's Mo": 2.18, "its O to the face's Mo": 2.28, "its Si to the face's Mo": 3.14}, "its_most_stretched_bond": "C–C, by 5%", "bader_charge_of_the_bound_molecule_e": -1.36, "binding_energy_eV": {"r²SCAN+rVV10": -4.49, "rev-vdW-DF2": -3.99, "optB88-vdW": -3.8, "spread": "0.69 eV (15%)"}, "vibrations": "calculated", "desorption": {"log10_prefactor_per_second_at_400_C": 20.7, "log10_rate_constant_per_second": {"r²SCAN+rVV10": [-22.4, -12.8, -6.7], "rev-vdW-DF2": [-17.6, -9.0, -3.6], "optB88-vdW": [-15.9, -7.7, -2.5], "spread": [6.5, 5.1, 4.2]}}}, "fastest_reaction_by_r²SCAN+rVV10_at_400_C": {"equation": "SiPh(OMe)₃ → C₉H₁₃O₃Si* + H*, by C–H scission", "doubts": ["Some of these results are doubtful; see the notes after them."], "sort": "scission of one of its C–H bonds", "lengths_at_its_top_Å": {"C–H, parting": 1.47}, "bader_charge_of_the_gas's_atoms_at_its_end_e": -2.35, "barrier_eV": {"r²SCAN+rVV10": 0.86, "rev-vdW-DF2": 0.81, "optB88-vdW": 0.89, "spread": "0.08 eV (9%)"}, "top_eV": {"r²SCAN+rVV10": -3.63, "rev-vdW-DF2": -3.17, "optB88-vdW": -2.92, "spread": "0.71 eV (20%)"}, "reaction_energy_eV": {"r²SCAN+rVV10": -5.09, "rev-vdW-DF2": -4.48, "optB88-vdW": -4.21, "spread": "0.88 eV (17%)"}, "vibrations": "calculated and estimated", "log10_prefactor_per_second_at_400_C": 12.2, "notes_on_the_results": {"doubts": ["By r²SCAN+rVV10 at 400 °C its H could return within a second, so its rate holds only if that H is carried off.", "On its path the molecule comes near its periodic image, so the values include that contact."]}}, "log10_rate_of_the_fastest_reaction_per_site_per_second": {"r²SCAN+rVV10": [4.8, 5.1, 5.1], "rev-vdW-DF2": [4.9, 5.1, 5.1], "optB88-vdW": [4.7, 5.1, 5.1], "spread": [0.2, 0.0, 0.0]}, "other_reactions": [{"equation": "SiPh(OMe)₃ → SiPh(OMe)₂* + OMe*", "doubts": ["Some of these results are doubtful; see the notes after them."], "r²SCAN+rVV10": {"top_eV": -3.98, "reaction_energy_eV": -5.04}, "notes_on_the_results": {"doubts": ["At 400 °C its product mostly falls back.", "On its path the molecule comes near its periodic image, so the values include that contact.", "Its reaction energy is that of a lower form of the product, to which no way was calculated."]}}], "notes_on_the_results": {"doubts": ["The bound molecule comes within 2.8 Å of its periodic image, so its energy includes that contact."]}}, "SiO₂": {"cell": "1.45 nm², 101 atoms before the gas, 1×1 k-points and 540 eV", "whole_molecule": {"held_by": "2 hydrogen bonds between its O and the face's H", "shortest_distances_Å": {"its O to the face's H": 1.67}, "bader_charge_of_the_bound_molecule_e": 0.09, "binding_energy_eV": {"r²SCAN+rVV10": -1.46, "rev-vdW-DF2": -1.38, "optB88-vdW": -1.76, "HSE06-D3(BJ)": -1.63, "ωB97M-V": -1.53, "spread": "0.38 eV (26%)"}, "vibrations": "calculated", "desorption": {"log10_prefactor_per_second_at_400_C": 19.8, "log10_rate_constant_per_second": {"r²SCAN+rVV10": [7.0, 9.9, 11.7], "rev-vdW-DF2": [7.8, 10.5, 12.2], "optB88-vdW": [4.1, 7.6, 9.8], "HSE06-D3(BJ)": [5.4, 8.6, 10.6], "ωB97M-V": [6.3, 9.4, 11.3], "spread": [3.7, 2.9, 2.4]}}}, "fastest_reaction_by_r²SCAN+rVV10_at_400_C": {"equation": "O–H* + SiPh(OMe)₃ → O–SiPh(OMe)₂* + MeOH", "sort": "exchange of its OMe with the face's O–H", "lengths_at_its_top_Å": {"O–H, parting": 1.34, "Si–O, parting": 1.77, "H–O, forming": 1.09, "Si–O, forming": 2.07}, "barrier_eV": {"r²SCAN+rVV10": 1.35, "rev-vdW-DF2": 1.34, "optB88-vdW": 1.36, "HSE06-D3(BJ)": 1.48, "ωB97M-V": 1.41, "spread": "0.14 eV (10%)"}, "top_eV": {"r²SCAN+rVV10": -0.11, "rev-vdW-DF2": -0.04, "optB88-vdW": -0.4, "HSE06-D3(BJ)": -0.14, "ωB97M-V": -0.11, "spread": "0.36 eV (327%)"}, "reaction_energy_with_the_by_product_in_the_gas_eV": {"r²SCAN+rVV10": -0.95, "rev-vdW-DF2": -0.85, "optB88-vdW": -1.18, "HSE06-D3(BJ)": -1.11, "ωB97M-V": -1.04, "spread": "0.33 eV (35%)"}, "desorption_barrier_of_the_by_product_eV": {"r²SCAN+rVV10": 0.52, "rev-vdW-DF2": 0.46, "optB88-vdW": 0.54, "HSE06-D3(BJ)": 0.49, "ωB97M-V": 0.49, "spread": "0.08 eV (15%)"}, "vibrations": "calculated", "log10_prefactor_per_second_at_400_C": 10.8}, "log10_rate_of_the_fastest_reaction_per_site_per_second": {"r²SCAN+rVV10": [-3.4, -3.5, -3.6], "rev-vdW-DF2": [-4.0, -4.0, -4.0], "optB88-vdW": [-1.7, -1.3, -1.8], "HSE06-D3(BJ)": [-3.2, -3.3, -3.4], "ωB97M-V": [-3.3, -3.5, -3.6], "spread": [2.3, 2.7, 2.2]}}}, "inhibitor_layers": {"Mo(110)": {"form": "a layer of SiC₉H₁₃O₃ from SiPh(OMe)₃, held by C–Mo and O–Mo bonds (SiPh(OMe)₃ → SiC₉H₁₃O₃* + ½ H₂)", "molecules_in_the_cell": 2, "molecules_per_nm2": 1.3, "height_Å": 6.3, "bonds_to_the_face": {"Si–Mo": {"for_each_molecule": 1.0, "mean_Å": 3.16}, "C–Mo": {"for_each_molecule": 13.0, "mean_Å": 2.44}, "O–Mo": {"for_each_molecule": 2.0, "mean_Å": 2.3}}, "share_of_the_face_hidden_from_above": 0.79, "widest_opening_from_above_Å": 3.1, "widest_opening_with_one_missing_Å": 6.3, "energy_of_adding_the_first_eV": {"r²SCAN+rVV10": -4.38, "rev-vdW-DF2": -3.94, "optB88-vdW": -3.69, "spread": "0.69 eV (16%)"}, "loss_by_H₂": {"equation": "C₉H₁₃O₃Si* + H₂ → SiPh(OMe)₃ + H*", "doubts": ["Some of these results are doubtful; see the notes after them."], "top_eV": {"r²SCAN+rVV10": -0.01, "rev-vdW-DF2": 0.08, "optB88-vdW": 0.11, "spread": "0.12 eV"}, "note": "In r²SCAN+rVV10 its top is crossed far faster than this, and the rate is set by the escape of what leaves.", "reaction_energy_with_the_by_product_adsorbed_eV": {"r²SCAN+rVV10": -0.96, "rev-vdW-DF2": -0.85, "optB88-vdW": -0.92, "spread": "0.11 eV (11%)"}, "reaction_energy_with_the_by_product_in_the_gas_eV": {"r²SCAN+rVV10": 3.21, "rev-vdW-DF2": 2.85, "optB88-vdW": 2.68, "spread": "0.53 eV (17%)"}, "vibrations": "calculated", "log10_rate_per_molecule_per_second": {"r²SCAN+rVV10": [-25.9, -15.1, -8.5], "rev-vdW-DF2": [-19.8, -10.5, -5.8], "optB88-vdW": [-17.6, -8.9, -4.8], "spread": [8.3, 6.2, 3.7]}, "notes_on_the_results": {"doubts": ["Its path passes through a minimum at -1.59 eV in r²SCAN+rVV10, and its rate includes the wait there, with another state's vibrations standing in for that minimum's.", "The layer is crowded, in that its weakest molecule gains 0.3 eV less than a lone one in r²SCAN+rVV10. Any one molecule's loss can relieve that, so a fast loss may only thin the layer."]}}}, "SiO₂": {"form": "a layer of SiC₈H₁₁O₂ from SiPh(OMe)₃, held by Si–O bonds, in place of some of the face's H (SiPh(OMe)₃ + H* → SiC₈H₁₁O₂* + CH₄O)", "molecules_in_the_cell": 3, "molecules_per_nm2": 2.1, "height_Å": 5.2, "bonds_to_the_face": {"Si–O": {"for_each_molecule": 1.0, "mean_Å": 1.64}}, "hydrogen_bonds": {"the face's O–H to its O": {"for_each_molecule": 0.3, "mean_Å": 1.68}}, "share_of_the_face_hidden_from_above": 0.9, "widest_opening_from_above_Å": 2.0, "widest_opening_with_one_missing_Å": 5.1, "face's_protons_left_in_the_cell": {"O–H": 3}, "energy_of_adding_the_first_eV": {"r²SCAN+rVV10": -0.96, "rev-vdW-DF2": -0.93, "optB88-vdW": -1.13, "HSE06-D3(BJ)": -1.12, "ωB97M-V": -1.0, "spread": "0.20 eV (21%)"}, "loss_by_heat": {"equation": "C₈H₁₁O₂Si* + H* → C₆H₆ + C₂H₆O₂Si*", "doubts": ["Some of these results are doubtful; see the notes after them."], "top_eV": {"r²SCAN+rVV10": 1.72, "rev-vdW-DF2": 1.67, "optB88-vdW": 1.67, "HSE06-D3(BJ)": 1.93, "ωB97M-V": 1.82, "spread": "0.26 eV (15%)"}, "reaction_energy_with_the_by_product_in_the_gas_eV": {"r²SCAN+rVV10": -0.49, "rev-vdW-DF2": -0.43, "optB88-vdW": -0.24, "HSE06-D3(BJ)": -0.34, "ωB97M-V": -0.43, "spread": "0.25 eV (51%)"}, "vibrations": "calculated", "log10_rate_per_molecule_per_second": {"r²SCAN+rVV10": [-4.1, -0.4, 2.0], "rev-vdW-DF2": [-3.5, 0.0, 2.3], "optB88-vdW": [-3.5, 0.1, 2.3], "HSE06-D3(BJ)": [-6.0, -1.9, 0.7], "ωB97M-V": [-5.0, -1.1, 1.4], "spread": [2.5, 2.0, 1.6]}, "notes_on_the_results": {"doubts": ["The layer is crowded, in that its weakest molecule gains 0.4 eV less than a lone one in r²SCAN+rVV10. Any one molecule's loss can relieve that, so a fast loss may only thin the layer."]}}, "loss_by_H₂": {"equation": "C₈H₁₁O₂Si* + H₂ → C₈H₁₂O₂Si + H*", "doubts": ["Some of these results are doubtful; see the notes after them."], "top_eV": {"r²SCAN+rVV10": 2.54, "rev-vdW-DF2": 2.48, "optB88-vdW": 2.59, "HSE06-D3(BJ)": 2.51, "ωB97M-V": 2.68, "spread": "0.20 eV (8%)"}, "reaction_energy_with_the_by_product_in_the_gas_eV": {"r²SCAN+rVV10": 1.88, "rev-vdW-DF2": 1.71, "optB88-vdW": 2.15, "HSE06-D3(BJ)": 1.87, "ωB97M-V": 2.01, "spread": "0.44 eV (23%)"}, "vibrations": "calculated", "log10_rate_per_molecule_per_second": {"r²SCAN+rVV10": [-21.7, -16.2, -12.6], "rev-vdW-DF2": [-21.1, -15.7, -12.3], "optB88-vdW": [-22.2, -16.6, -13.0], "HSE06-D3(BJ)": [-21.5, -16.0, -12.5], "ωB97M-V": [-23.1, -17.2, -13.5], "spread": [2.0, 1.5, 1.2]}, "notes_on_the_results": {"doubts": ["The layer is crowded, in that its weakest molecule gains 0.4 eV less than a lone one in r²SCAN+rVV10. Any one molecule's loss can relieve that, so a fast loss may only thin the layer."]}}, "notes_on_the_results": {"doubts": ["By r²SCAN+rVV10 this form wouldn't be taken up in 100 s at 100 Pa and then stay for a second, between 100 and 300 °C, so the layer may not form."]}}}, "precursor_on_a_full_layer": {"Mo(110)": {"cell": "1.54 nm², with 140 atoms in the slab and its layer, 2×2 k-points and a cutoff of 540 eV", "not_searched": ["No further reaction was searched, since in the learned potential the precursor reacts freely with the face itself."], "whole_molecule": {"held_by": "bonding of its Mo to the face's Mo, bonding of its O to the face's Mo and bonding of its Cl to the face's Mo", "shortest_distances_Å": {"its Mo to the face's Mo": 2.51}, "height_of_its_Mo_above_the_undisturbed_layer's_highest_heavy_atom_Å": -3.3, "bader_charge_of_the_bound_molecule_e": -2.43, "binding_energy_eV": {"r²SCAN+rVV10": -4.85, "rev-vdW-DF2": -4.27, "optB88-vdW": -4.34, "spread": "0.58 eV (12%)"}, "vibrations": "estimated", "desorption": {"log10_prefactor_per_second_at_400_C": 18.2, "log10_rate_constant_per_second": {"r²SCAN+rVV10": [-27.5, -17.3, -10.8], "rev-vdW-DF2": [-21.9, -13.0, -7.3], "optB88-vdW": [-22.6, -13.5, -7.7], "spread": [5.6, 4.3, 3.5]}}}, "fastest_reaction_by_r²SCAN+rVV10_at_400_C": {"equation": "MoO₂Cl₂ → MoO₂Cl* + Cl*", "doubts": ["Some of these results are doubtful; see the notes after them."], "sort": "scission of its Mo–Cl bond", "lengths_at_its_top_Å": {"Mo–Cl, parting": 2.81}, "barrier_eV": {"r²SCAN+rVV10": 0.22, "rev-vdW-DF2": 0.23, "optB88-vdW": 0.22, "spread": "0.01 eV (5%)"}, "top_eV": {"r²SCAN+rVV10": -4.63, "rev-vdW-DF2": -4.04, "optB88-vdW": -4.12, "spread": "0.59 eV (13%)"}, "reaction_energy_eV": {"r²SCAN+rVV10": -5.27, "rev-vdW-DF2": -4.66, "optB88-vdW": -4.75, "spread": "0.61 eV (12%)"}, "vibrations": "from the clean face and estimated", "log10_prefactor_per_second_at_400_C": 13.2, "notes_on_the_results": {"doubts": ["By r²SCAN+rVV10 at 400 °C its product mostly falls back, so its rate rests on the assumed further step, and would be higher if that is quicker.", "Its saddle wasn't followed down to the reactants and the products."]}}, "log10_rate_of_the_fastest_reaction_per_site_per_second": {"r²SCAN+rVV10": [3.8, 3.1, 2.6], "rev-vdW-DF2": [3.6, 2.9, 2.4], "optB88-vdW": [3.7, 3.0, 2.5], "spread": [0.2, 0.2, 0.2]}, "other_reactions": [{"equation": "MoO₂Cl₂ → its products* (Mo–Cl parted)", "doubts": ["Some of these results are doubtful; see the notes after them."], "r²SCAN+rVV10": {"reaction_energy_eV": -3.12}, "notes_on_the_results": {"doubts": ["No barrier was found.", "At 400 °C its product mostly falls back.", "That nothing hinders its way from the gas is the learned potential's finding alone."]}}]}, "SiO₂": {"note": "These take the layer as given, though r²SCAN+rVV10 doesn't show it to stay at 250 or 400 or 550 °C.", "cell": "1.45 nm², with 164 atoms in the slab and its layer, 1×1 k-points and a cutoff of 540 eV", "whole_molecule": {"held_by": "bonding of its Mo to the face's O, bonding of its Mo to an inhibitor's O and hydrogen bonding of its Cl to the face's H", "shortest_distances_Å": {"its Cl to the face's H": 2.4, "its Mo to an inhibitor's O": 2.51, "its Mo to the face's O": 2.22}, "height_of_its_Mo_above_the_undisturbed_layer's_highest_heavy_atom_Å": -2.6, "bader_charge_of_the_bound_molecule_e": -0.12, "binding_energy_eV": {"r²SCAN+rVV10": -0.73, "rev-vdW-DF2": -0.4, "optB88-vdW": -0.66, "HSE06-D3(BJ)": -0.67, "ωB97M-V": -0.8, "spread": "0.40 eV (55%)"}, "vibrations": "estimated", "desorption": {"log10_prefactor_per_second_at_400_C": 17.9, "log10_rate_constant_per_second": {"r²SCAN+rVV10": [11.0, 12.6, "at once"], "rev-vdW-DF2": ["at once", "at once", "at once"], "optB88-vdW": [11.7, 13.1, "at once"], "HSE06-D3(BJ)": [11.5, 13.0, "at once"], "ωB97M-V": [10.4, 12.1, 13.1]}}}, "fastest_reaction_by_r²SCAN+rVV10_at_400_C": {"equation": "O–H* + MoO₂Cl₂ → O–MoO₂Cl* + HCl", "sort": "exchange of its Cl with the face's O–H", "lengths_at_its_top_Å": {"O–H, parting": 1.37, "H–Cl, forming": 1.44, "Mo–O, forming": 2.01}, "barrier_eV": {"r²SCAN+rVV10": 0.5, "rev-vdW-DF2": 0.46, "optB88-vdW": 0.46, "HSE06-D3(BJ)": 0.56, "ωB97M-V": 0.57, "spread": "0.11 eV (22%)"}, "top_eV": {"r²SCAN+rVV10": -0.23, "rev-vdW-DF2": 0.06, "optB88-vdW": -0.2, "HSE06-D3(BJ)": -0.12, "ωB97M-V": -0.23, "spread": "0.29 eV (126%)"}, "reaction_energy_with_the_by_product_in_the_gas_eV": {"r²SCAN+rVV10": -0.19, "rev-vdW-DF2": 0.0, "optB88-vdW": -0.2, "HSE06-D3(BJ)": -0.2, "ωB97M-V": -0.29, "spread": "0.29 eV (153%)"}, "desorption_barrier_of_the_by_product_eV": {"r²SCAN+rVV10": 0.29, "rev-vdW-DF2": 0.2, "optB88-vdW": 0.29, "HSE06-D3(BJ)": 0.19, "ωB97M-V": 0.28, "spread": "0.10 eV (34%)"}, "vibrations": "calculated and estimated", "log10_prefactor_per_second_at_400_C": 13.2}, "log10_rate_of_the_fastest_reaction_per_site_per_second": {"r²SCAN+rVV10": [1.6, 1.0, 0.7], "rev-vdW-DF2": [-1.2, -1.2, -1.1], "optB88-vdW": [1.3, 0.8, 0.5], "HSE06-D3(BJ)": [0.5, 0.2, 0.0], "ωB97M-V": [1.6, 1.0, 0.7], "spread": [2.8, 2.2, 1.8]}, "other_reactions": [{"equation": "O–[C₈H₁₁O₂Si]* + MoO₂Cl₂ → O–MoOCl₂(O[C₈H₁₁O₂Si])*, where the inhibitor's group is in square brackets", "r²SCAN+rVV10": {"top_eV": 0.64, "reaction_energy_eV": -0.7}, "notes_on_the_results": {"doubts": ["At 400 °C its product mostly falls back."]}}]}}, "precursor_on_a_layer_with_one_molecule_missing": {"Mo(110)": {"cell": "1.54 nm², with 114 atoms in the slab and its layer, 2×2 k-points and a cutoff of 540 eV", "not_searched": ["No further reaction was searched, since in the learned potential the precursor reacts freely with the face itself."], "whole_molecule": {"held_by": "bonding of its Mo to the face's Mo, bonding of its O to the face's Mo and bonding of its Cl to the face's Mo", "shortest_distances_Å": {"its Mo to the face's Mo": 2.46}, "height_of_its_Mo_above_the_undisturbed_layer's_highest_heavy_atom_Å": -3.4, "bader_charge_of_the_bound_molecule_e": -2.59, "binding_energy_eV": {"r²SCAN+rVV10": -5.49, "rev-vdW-DF2": -4.94, "optB88-vdW": -4.93, "spread": "0.56 eV (10%)"}, "vibrations": "estimated", "desorption": {"log10_prefactor_per_second_at_400_C": 18.2, "log10_rate_constant_per_second": {"r²SCAN+rVV10": [-33.6, -22.0, -14.7], "rev-vdW-DF2": [-28.4, -18.0, -11.4], "optB88-vdW": [-28.3, -17.9, -11.4], "spread": [5.3, 4.1, 3.3]}}}, "fastest_reaction_by_r²SCAN+rVV10_at_400_C": {"equation": "MoO₂Cl₂ → MoO₂Cl* + Cl*", "doubts": ["Some of these results are doubtful; see the notes after them."], "sort": "scission of its Mo–Cl bond", "reaction_energy_eV": {"r²SCAN+rVV10": -5.51, "rev-vdW-DF2": -5.05, "optB88-vdW": -5.05, "spread": "0.46 eV (8%)"}, "vibrations": "from the clean face and estimated", "notes_on_the_results": {"doubts": ["No barrier was found on the path to its product, so its rate is an upper limit.", "That nothing hinders its way from the gas is the learned potential's finding alone."]}}, "log10_rate_of_the_fastest_reaction_per_site_per_second": {"r²SCAN+rVV10": [4.2, 4.2, 4.1], "rev-vdW-DF2": [4.2, 4.2, 4.1], "optB88-vdW": [4.2, 4.2, 4.1], "spread": [0.0, 0.0, 0.0]}}, "SiO₂": {"note": "These take the layer as given, though r²SCAN+rVV10 doesn't show it to stay at 250 or 400 or 550 °C.", "cell": "1.45 nm², with 143 atoms in the slab and its layer, 1×1 k-points and a cutoff of 540 eV", "whole_molecule": {"held_by": "bonding of its Mo to the face's O", "shortest_distances_Å": {"its Mo to the face's O": 2.37}, "height_of_its_Mo_above_the_undisturbed_layer's_highest_heavy_atom_Å": -2.9, "bader_charge_of_the_bound_molecule_e": -0.05, "binding_energy_eV": {"r²SCAN+rVV10": -0.96, "rev-vdW-DF2": -0.8, "optB88-vdW": -1.07, "HSE06-D3(BJ)": -1.1, "ωB97M-V": -1.02, "spread": "0.30 eV (31%)"}, "vibrations": "estimated", "desorption": {"log10_prefactor_per_second_at_400_C": 17.7, "log10_rate_constant_per_second": {"r²SCAN+rVV10": [8.6, 10.6, 11.9], "rev-vdW-DF2": [10.1, 11.9, 12.9], "optB88-vdW": [7.5, 9.8, 11.2], "HSE06-D3(BJ)": [7.2, 9.6, 11.1], "ωB97M-V": [8.0, 10.2, 11.6], "spread": [2.9, 2.3, 1.8]}}}, "fastest_reaction_by_r²SCAN+rVV10_at_400_C": {"equation": "O–H* + MoO₂Cl₂ → O–MoO₂Cl* + HCl", "sort": "exchange of its Cl with the face's O–H", "lengths_at_its_top_Å": {"O–H, parting": 1.34, "H–Cl, forming": 1.46, "Mo–O, forming": 2.03}, "barrier_eV": {"r²SCAN+rVV10": 0.79, "rev-vdW-DF2": 0.8, "optB88-vdW": 0.87, "HSE06-D3(BJ)": 0.97, "ωB97M-V": 0.88, "spread": "0.18 eV (23%)"}, "top_eV": {"r²SCAN+rVV10": -0.17, "rev-vdW-DF2": 0.0, "optB88-vdW": -0.2, "HSE06-D3(BJ)": -0.13, "ωB97M-V": -0.14, "spread": "0.20 eV (118%)"}, "reaction_energy_with_the_by_product_in_the_gas_eV": {"r²SCAN+rVV10": -0.03, "rev-vdW-DF2": 0.08, "optB88-vdW": -0.07, "HSE06-D3(BJ)": -0.1, "ωB97M-V": -0.14, "spread": "0.22 eV"}, "desorption_barrier_of_the_by_product_eV": {"r²SCAN+rVV10": 0.4, "rev-vdW-DF2": 0.34, "optB88-vdW": 0.42, "HSE06-D3(BJ)": 0.36, "ωB97M-V": 0.38, "spread": "0.08 eV (20%)"}, "vibrations": "calculated and estimated", "log10_prefactor_per_second_at_400_C": 13.2, "notes_on_the_results": {"doubts": ["The search met a form of the layer that lies 0.41 eV below the one that it was given, and its energies count from that."]}}, "log10_rate_of_the_fastest_reaction_per_site_per_second": {"r²SCAN+rVV10": [1.2, 0.8, 0.6], "rev-vdW-DF2": [-0.4, -0.5, -0.5], "optB88-vdW": [1.5, 1.0, 0.8], "HSE06-D3(BJ)": [0.8, 0.5, 0.3], "ωB97M-V": [0.9, 0.6, 0.4], "spread": [1.9, 1.5, 1.3]}, "other_reactions": [{"equation": "O–[C₈H₁₁O₂Si]* + MoO₂Cl₂ → O–MoOCl₂(O[C₈H₁₁O₂Si])*, where the inhibitor's group is in square brackets", "r²SCAN+rVV10": {"top_eV": 0.81, "reaction_energy_eV": -0.19}, "notes_on_the_results": {"doubts": ["At 400 °C its product mostly falls back.", "The search met a form of the layer that lies 0.41 eV below the one that it was given, and its energies count from that."]}}], "notes_on_the_results": {"doubts": ["The search met a form of the layer that lies 0.41 eV below the one that it was given, and its energies count from that."]}}}, "comparison": {"about": "These are calculated steps on ideal slabs, and no forecast of whether or where a film grows, even where the methods agree. A rule that we built on such steps called 22 of 50 published cases of selective deposition rightly (44%), where always saying “no selectivity” gets 25. What follows comes from the same states as the rates above. The precursor's uptake is how often an empty site gains it for at least a second. Where the bound molecule stays that long, every collision is assumed to count, less any that a calculated saddle before that state turns back. Otherwise it's the collisions times the chance of its likeliest reaction that leaves its central atom there. It has a range where a product can fall back or carry that atom off, or where the whole molecule, if it ignored its neighbours, would fill most sites but leaves within a second, as the further step that uses that state up takes a second or no time. Where r²SCAN+rVV10 has a by-product leave within that second, its calculated exit is the further step, and gives no range. By our own criterion the inhibitor stays where a lone molecule takes the layer's form within 100 s at 100 Pa, and then can't return to the gas within a second. A form that loses an H to a metal, or an acidic one to a bare metallic nitride's N or a metal's adsorbed O (whose hop to the metal is assumed), stays instead unless it's over 0.2 eV uphill in free energy, with that H adsorbed or gone as H₂ at 0.1 Pa, and always where we lack the H's energy. The layer is then taken to be complete, unless heat removes one of its molecules, or takes one over the top of a scission on a metal (other than a β hydrogen's), within a second, which may only thin it, and the precursor then has no rate. Nor has it where a form that wouldn't last crosses such a top, or loses one of two fragments other than H, sooner than it returns to the gas. Otherwise, where no form stays the surface is taken to be clean, though a few molecules may still break there, and where only another form does, whose layer wasn't calculated, the precursor has no rate. A layer is full by our own cut-off on what a further molecule gains, and a missing molecule's site is as it was before the inhibitor came. Further bonds, cross-links and reactions of a molecule's leftover ligands are left out, and only a few sorts of loss were searched. A form that has given off a by-product is assumed not to return, though on a hydroxylated oxide it might, by taking a neighbouring OH's proton.", "the_inhibitor's_fate": {"Mo(110)": {"note": "These leave out its decomposition, which has no calculated rate.", "r²SCAN+rVV10": ["stays unless it decomposes", "stays unless it decomposes", "stays unless it decomposes"], "rev-vdW-DF2": ["stays unless it decomposes", "stays unless it decomposes", "stays unless it decomposes"], "optB88-vdW": ["stays unless it decomposes", "stays unless it decomposes", "stays unless it decomposes"]}, "SiO₂": {"r²SCAN+rVV10": ["reacts too slowly to stay", "reacts too slowly to stay", "reacts too slowly to stay"], "rev-vdW-DF2": ["reacts too slowly to stay", "reacts too slowly to stay", "reacts too slowly to stay"], "optB88-vdW": ["stays", "thins or decomposes", "thins or decomposes"], "HSE06-D3(BJ)": ["reacts too slowly to stay", "reacts too slowly to stay", "reacts too slowly to stay"], "ωB97M-V": ["reacts too slowly to stay", "reacts too slowly to stay", "reacts too slowly to stay"]}}, "at_400_C": {"the inhibitor": "By r²SCAN+rVV10, on Mo(110) the inhibitor stays unless it decomposes, and on SiO₂ it reacts too slowly to stay. On Mo(110) each of its molecules keeps a reactive group on its Si, whose further reactions are left out. On Mo(110) no rate is given for the layer's loss by heat. On SiO₂ the inhibitor would react in about 10^3.5 s, so a longer dose or a slightly lower barrier would leave some of it. By optB88-vdW, on SiO₂ it thins or decomposes. The film's own surface is like Mo(110), so in this model further doses of the inhibitor would fare on the film as they do there."}}, "run_times": {"about": "Measured hours of all the calculations that this pair draws on, most of which other records share. A card is a GPU.", "programs": ["dft", "dft", "PET-MAD-S 1.6.0", "dft-python", "simple-dftd3 1.7"], "r²SCAN+rVV10": {"core_hours": 1446.6}, "rev-vdW-DF2": {"core_hours": 116.18}, "optB88-vdW": {"core_hours": 110.64}, "HSE06-D3(BJ)": {"core_hours": 61.72, "card_hours": 0.01}, "ωB97M-V": {"core_hours": 146.72, "card_hours": 0.07}, "searches, and other runs": {"core_hours": 568.55, "card_hours": 0.18}}}